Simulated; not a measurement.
{"formula": "CaSiO3", "space_group": "C2/c", "property": "point defect", "of": {"defect": "O vacancy", "site": ["O", "8f", 0.1452, 0.1491, 0.1936]}, "method": {"name": "r²SCAN supercell at one k-point, searched from several starting structures in PBEsol, corrected for its size, and set against HSE06's band edges", "program": "VASP 6.6.1, with our DFT code for the band edges and the permittivity, and pydefect 0.10.1 for the correction", "known_error": "Seven anion vacancies' levels were 0.6 eV from measured ones on average; formation energies were 0.5 eV off for Schottky and Frenkel pairs, nearly all in halides, and a like calculation of neutral oxygen vacancies was 0.8 eV off."}, "notes": ["The remaining notes are on the crystal's structure and ground state.", "A real form can lie above another if it is made at high pressure or temperature. DFT can also misrank two forms, as r²SCAN puts rutile above anatase, and hcp Co above bcc.", "The gap in r²SCAN is typically 20 to 30% too narrow, by our tests."], "caution": "Some of these results are doubtful; see the notes after them.", "values": {"host_band_gap_eV": 6.54, "stable_charges": [2, 1, 0], "further_charges_may_be_stable": true, "transition_levels": [{"charges": "+2/+1", "above_valence_band_eV": 2.12, "below_conduction_band_eV": 4.42}, {"charges": "+1/0", "above_valence_band_eV": 3.04, "below_conduction_band_eV": 3.5}], "formation_energy_with_fermi_level_at_valence_band_top_eV": {"+2": -4.1, "+1": -1.98, "0": 1.06}, "formation_energy_with_fermi_level_in_mid_gap_eV": 1.06, "growth_for_these_energies": {"favours_the_defect": "most", "chemical_potentials_from_elements_at_0_K_eV": {"O": -4.61}, "in_equilibrium_with": ["elemental Si", "solid Ca₃Si₂O₇ from the Materials Project"]}, "opposite_growth": {"chemical_potentials_from_elements_at_0_K_eV": {"O": -1.1}, "in_equilibrium_with": ["O₂ gas at 1000 K and 1 bar"], "adds_to_formation_energy_eV": 3.51}, "unpaired_electrons": {"+2": 0, "+1": 1, "0": 0}, "capture_of_a_carrier": {"charge_before": 1, "captures": "electron", "zero_phonon_line_eV": 3.5, "relaxation_energy_eV": 1.59, "mean_phonon_energy_meV": 72, "huang_rhys_factor": 22.1, "classical_barrier_to_nonradiative_capture_eV": 0.58, "emission_peak_if_radiative_eV": 1.91, "emission_width_at_300_K_eV": 0.85}}, "structure": {"cell": {"a": 6.826, "b": 11.846, "c": 19.59, "beta": 90.65}, "sites": [["Ca", "4a", 0, 0, 0], ["Ca", "4e", 0, 0.0045, 0.25], ["Ca", "4e", 0, 0.3288, 0.25], ["Ca", "4e", 0, 0.6578, 0.25], ["Ca", "8f", 0.0111, 0.3355, 0.5004], ["Si", "8f", 0.0933, 0.1703, 0.6279], ["Si", "8f", 0.2016, 0.2027, 0.1222], ["Si", "8f", 0.2066, 0.4615, 0.1249], ["O", "8f", 0.0517, 0.0574, 0.8739], ["O", "8f", 0.0561, 0.2815, 0.8748], ["O", "8f", 0.1096, 0.3327, 0.1237], ["O", "8f", 0.1452, 0.1491, 0.1936], ["O", "8f", 0.1523, 0.1546, 0.0479], ["O", "8f", 0.1547, 0.4876, 0.6974], ["O", "8f", 0.1581, 0.4849, 0.5524], ["O", "8f", 0.1911, 0.1721, 0.7022], ["O", "8f", 0.2009, 0.1703, 0.5565]], "relaxed_in": "r²SCAN", "starting_structure": "a measured one from the Crystallography Open Database"}, "ground_state": {"method": "r²SCAN", "program": "our DFT code", "energy_above_hull_meV_per_atom": 17, "magnetic_order": "none"}, "notes_on_the_results": {"notes": ["Charges from +2 to 0 were calculated, in a supercell of 180 atoms whose images lie 11.8 Å apart. There, at one mean-value k-point, away from Γ, VASP relaxed about 14 defect structures with PBEsol, and then, with r²SCAN, the best at each charge that the defect held. A relaxation stops, often at its first step in the second functional, once it is predicted to gain under 4 meV more in the first or 8 meV in the second, and that gain is counted. One that runs out of steps may have up to 50 meV left. The size correction (after Kumagai and Oba) uses a static permittivity of 7.6 to 10.1 by axis. Of three sites it is on the one that is lowest at a charge of +2, by 0.44 and 0.84 eV in PBEsol. Its other charges were started only there, and on another site its levels may differ. Of the nine sites that O has, only three were calculated.", "Aligned by the mean electrostatic potential, HSE06's valence-band top lies 0.79 eV below r²SCAN's, and its conduction-band bottom 0.30 eV above r²SCAN's, whose gap is 5.45 eV with the supercell's settings. Unless it is said below, a deep level stays put while those edges move, so its depth changes by that edge's shift.", "At a charge of +2, one Si atom nearby moves 1.7 Å away from the site, and then has 4 O at 1.56 to 1.73 Å. At a charge of +1, with one unpaired electron and 50% of the atoms' spin on one Si, its nearest Si (at first 1.59 Å away) moves by under 0.05 Å on average. At a charge of 0, its nearest Si (at first 1.59 Å away) moves about 0.2 Å inwards.", "At a charge of +1 the defect can capture an electron from the conduction-band bottom, which frees 3.50 eV. The atoms then move, by 3.0 amu^½ Å in mass-weighted distance, and give 1.59 eV to phonons, so the emission peaks at 1.91 eV. Of that relaxation, 0.35 eV is the correction for the cell's size, mostly for the ions' polarisation beyond it. The motion and its forces are only those within the cell. By the forces that set off that motion, the phonons' mean energy is 72 meV, and so the Huang–Rhys factor is 22. That makes the band 0.79 eV wide at half its height in the cold, and 0.85 eV at 300 K. The two states' parabolas cross 0.58 eV up, which is the classical barrier to capture without light. Any error in HSE06's gap passes into these energies. Stiff modes rule the phonons' mean energy, so the Huang–Rhys factor is a lower bound. In our tests in GaN, this method's emission peaks were 0.15 to 0.9 eV too low.", "No run was made at a negative charge, since the search stops where PBEsol shows no level of the defect's own for more electrons, so such a state isn't ruled out.", "Where this defect's charge is +2, an atom has left its site, or a carrier lies some way off, so the defect has no clear centre. The size correction's point charge is then put at whichever of several places, among the defect's parts, makes the correction largest. One point charge describes so extended a defect only roughly, so that energy and its levels are less sure.", "O₂ is taken as no richer than at 1000 K and 1 bar, and all else is at 0 K. With the Fermi level less than 2.05 eV above the valence-band top its energy is below zero, so it would form until it had pushed the Fermi level back.", "Only the nearest neighbours are listed, so longer bonds may be left out. HSE06 often makes so wide a gap too narrow, by a few tenths of an eV or, in the widest, by over 2 eV, so levels may lie further from one edge or both than is given, and one just inside the true gap may be missed. The edges' error also passes into the formation energies of charged states, and of those with a shallow or localised carrier.", "At +2 the search also started with the cation that has lost its O bonded to another anion nearby. The sites were compared without such starts, which only the reported one had. Where that left a charge with several likely forms, r²SCAN relaxed each, and chose among them. A lower form that none of the starts leads to isn't ruled out.", "The remaining notes are on the crystal's structure and ground state.", "The crystal lies 17 meV per atom above another structure of this formula, a measured one (COD 9005777) in space group P-1."]}, "run_times": {"this_property": ["Our DFT code, r²SCAN single point (60 atoms, 12 k-points): 9 s on 16 vCPUs (AMD EPYC).", "Our DFT code, HSE06 single point (60 atoms, 9 k-points): 1.7 min on 32 vCPUs (AMD EPYC).", "Our DFT code, r²SCAN single point with band energies (60 atoms, 30 k-points, bands at 4 k-points): 29 s on 16 vCPUs (AMD EPYC).", "Our DFT code, r²SCAN DFPT Γ-point phonons, permittivity and Born charges with their ground state (60 atoms, 12 k-points, further k-points of its own for the field's response): 4.5 min on 16 vCPUs (AMD EPYC).", "pydefect, finite-size charge corrections, 16 runs: 2 to 6 s each on 4 vCPUs, summing to 60 s.", "Its runs, timed or not, include those on the perfect crystal, and any on an element, but not those behind its hull of competing phases."]}}